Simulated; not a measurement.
{"formula": "Na2Co(PO4)F", "space_group": "P6_3/m", "property": "band gap", "method": {"name": "HSE06, without phonons or spin–orbit coupling", "program": "dft", "known_error": "In our tests on 44 magnetic insulators of 3d metals, HSE06 missed the measured gap, mostly an edge of absorption, by 0.7 eV on average, and was usually too wide."}, "notes": ["Excitations within a partly filled d shell can absorb light far below this gap.", "The remaining notes are on the crystal's structure and ground state.", "The measured crystal that matches it was made under high pressure, and may be only metastable at normal pressure.", "r²SCAN+U can choose the wrong magnetic order, or give one to a crystal that really has none."], "structure": {"cell": {"a": 10.488, "c": 6.55}, "sites": [["Na", "2b", 0, 0, 0], ["Na", "4f", "1/3", "2/3", 0.0359], ["Na", "6h", 0.1419, 0.3157, 0.25], ["Co", "6g", 0.5, 0, 0], ["P", "6h", 0.37, 0.1908, 0.25], ["O", "6h", 0.2014, 0.1042, 0.25], ["O", "6h", 0.4344, 0.0853, 0.25], ["O", "12i", 0.142, 0.4283, 0.556], ["F", "6h", 0.1385, 0.6226, 0.25]], "relaxed_in": "r²SCAN+U (U = 2.3 eV on Co)", "starting_structure": "a measured one from the Crystallography Open Database"}, "values": {"band_gap_eV": 4.94, "gap_type": "direct", "valence_top_at": "Γ", "conduction_bottom_at": "Γ", "least_direct_gap_eV": 4.94, "sizes_of_the_largest_moments_within_atomic_spheres_μB": {"Co": 2.62}}, "ground_state": {"method": "r²SCAN+U", "program": "dft", "energy_above_hull_meV_per_atom": 0, "band_gap_eV": 3.72, "magnetic_order": "antiferromagnetic"}, "notes_on_the_results": {"notes": ["The conduction bands are as low at A, to within 0.01 eV."]}, "run_times": {"this_property": ["HSE06 single point with band energies (54 atoms, 12 k-points, bands at 4 k-points, spin-polarised): 1.9 min on 32 vCPUs (AMD EPYC)."]}}